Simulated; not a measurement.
{"film": "amorphous In–Ga–Zn oxide (In:Ga:Zn = 2:1:1)", "defect": "one added H", "method": "Plane-wave PAW DFT in VASP 6.6.1, with the potentials In_d, Ga_d_GW, Zn, O and H, at 450 eV, in a periodic amorphous cell of about 72 metal atoms, made self-consistent at the one k-point (¼, ¼, ¼). Each run begins with a rough one in PBEsol, which in a charged cell gives a BRMIX warning, as it starts from neutral atoms. Every run is a single point at a structure that r²SCAN relaxed in our DFT code, in a cell that a learned potential had quenched. A defect's structure is a minimum from a search about one site. It needn't be the lowest there, nor its charge the stable one. The cell has one defect for about 100 O, and a uniform background cancels any charge. Its O are matched to the perfect film's by the least movement, which also names any vacant site, and a distance from the defect is from the nearest of that site and its H. r²SCAN and LAK are meta-GGAs, and HSE06 is a screened hybrid. A hyperfine coupling, as ESR or ENDOR sees it, is between the cell's one unpaired electron and a nucleus, with the atoms at rest, scalar relativity and no spin–orbit coupling. It has an isotropic (Fermi contact) part and a dipolar one, and its principal values include both. The core's polarisation is included for O, and left out for the metals. The nuclear g-factors are 5.586 for ¹H, −0.758 for ¹⁷O, 1.231 for ¹¹⁵In, 1.344 for ⁶⁹Ga and 0.350 for ⁶⁷Zn, from PySCF's table. An atom's spin is that within its own sphere, so the atoms' spins add up to less than one, and H's small sphere holds only about 37% of a neutral H atom's. The spread is the share of the atoms over which the spin lies, by the participation ratio of their spins' sizes. The pattern's standard deviation is that in field of all the ESR lines together, resolved splittings included, from the couplings of all the cell's In, Ga and H, taken as those isotopes, over all directions, at a g of 2 and in a much greater field. It isn't one line's width, and where one nucleus gives most of it, ESR may see separate lines. In, Ga and Zn count as bonded to O within 2.65, 2.35 and 2.5 Å, and to H within 2.45, 2.2 and 2.25, and H to O within 1.3.", "film's_making": "The film is modelled by 8 cubic, periodic and stoichiometric cells of 171 atoms, with no surface and no hydrogen of their own. A learned potential cooled each from a melt, at 10 K/ps from 1,900 to 700 K, at no pressure. r²SCAN relaxed the cells to zero pressure, though a cube keeps a shear stress of about 1 GPa, and aged them: it put a vacancy (neutral, and +2) or a proton at each O, or a hydride beside each metal atom, relaxed, undid that and relaxed again, and kept any form that was over 0.04 eV lower with no O–O or metal–metal bond. A wider search can still find lower ones. A sputtered or ALD film isn't made so, and its structure may differ.", "known_errors": "Such a form is almost never the stable one, and many sites have none. Of about 2,100, 99% lay over the mean of the two neighbouring charges in HSE06, and a neutral H atom by 1.7 to 3.2 eV. In eight small radicals in r²SCAN, each element's largest principal values were on average within 3% of those of PySCF with all electrons. In another, whose spin lies in a p orbital of O, r²SCAN's isotropic part there was 50% too large, and HSE06's 4%. At a Zn with spin in its d shell, the core's term that is left out can exceed the isotropic coupling. In six defects' cells in r²SCAN, four k-points moved the largest isotropic coupling by at most 3%, though in three the gap closed, so a larger cell, which wasn't tried, might not hold the electron so. LAK's and HSE06's values are at r²SCAN's structure, and would differ at their own. No second code has repeated a film.", "lab_check": "Against the largest principal values at ten nuclei, of interstitial Zn in ZnSe, H in CaF₂, muonium in MgO and the radicals ZnH, GaO and InO, HSE06's median miss was 5%, with eight within 30%, which passes our bars of 15% and three quarters. r²SCAN's was 5%, and LAK's 6%. But the only Ga and In among them, in GaO and InO, were 46 and 68% too small in HSE06, 30 and 44% in r²SCAN, and 10 and 12% in LAK. We found no measured coupling of a vacancy, or in a film.", "series": "Hyperfine couplings: added H atoms in amorphous In–Ga–Zn oxide (In:Ga:Zn = 2:1:1)", "cell": {"name": "cell 4, site 132", "atoms_with_no_defect": "In36 Ga18 Zn18 O99", "side_Å": 13.0, "film's_density_g/cm³": 6.1}, "charge": "0", "hydrogen_is": "H on metal", "about_this_form": ["This form is a minimum in r²SCAN, but not in HSE06. Relaxing it in HSE06 in our DFT code led to another structure, with a move of 1.8 Å and a formation energy about 2.4 eV lower, whose highest electron lies in the conduction band. All values here, HSE06's included, are at r²SCAN's structure."], "electrons": "one fewer than O²⁻, OH⁻, H⁻ and H₂ need, as with a neutral H atom or a hole on O", "spin's_spread": {"r²SCAN": 0.05, "LAK": 0.05, "HSE06": 0.042}, "atom_with_the_most_spin_in_its_sphere": {"r²SCAN": "H 171", "LAK": "O 78", "HSE06": "H 171"}, "nuclei,_which_are_any_H_and_the_atoms_with_the_most_spin_or_contact_density": [{"nucleus": "¹H of atom 171", "neighbours_(and_how_many_O_each_metal_has)": "Zn at 1.69 Å (4 O), In at 2.07 Å (5 O); nearest O at 2.32 and 2.45 Å", "spin_in_s,_p_and_d": {"r²SCAN": "0.144 0.000 0.000", "LAK": "0.141 0.000 0.000", "HSE06": "0.177 0.000 0.000"}, "isotropic_coupling_MHz": {"HSE06": 676}, "principal_values_MHz": {"HSE06": [673, 676, 681]}}, {"nucleus": "¹⁷O of atom 135", "neighbours_(and_how_many_O_each_metal_has)": "Zn at 2.05 Å (4 O), In at 2.08 Å (5 O), In at 2.20 Å (5 O), In at 2.36 Å (6 O)", "from_the_defect_Å": 2.45, "in_the_perfect_film": "Zn at 2.00 Å (4 O), In at 2.07 Å (5 O), In at 2.19 Å (6 O), In at 2.44 Å (6 O)", "moved_from_there_Å": 0.61, "spin_in_s,_p_and_d": {"r²SCAN": "0.004 0.136 0.000", "LAK": "0.005 0.140 0.000", "HSE06": "0.005 0.153 0.000"}, "isotropic_coupling_MHz": {"HSE06": -30.7}, "principal_values_MHz": {"HSE06": [-1.6, -1.9, -88.6]}}, {"nucleus": "¹⁷O of atom 78", "neighbours_(and_how_many_O_each_metal_has)": "Zn at 1.96 Å (5 O), Zn at 1.96 Å (4 O), In at 2.18 Å (6 O), In at 2.33 Å (5 O)", "from_the_defect_Å": 2.32, "in_the_perfect_film": "Zn at 1.95 Å (4 O), Zn at 1.97 Å (4 O), In at 2.19 Å (5 O), In at 2.30 Å (6 O)", "moved_from_there_Å": 0.08, "spin_in_s,_p_and_d": {"r²SCAN": "0.004 0.133 0.000", "LAK": "0.004 0.141 0.000", "HSE06": "0.005 0.137 0.000"}, "isotropic_coupling_MHz": {"HSE06": -27.7}, "principal_values_MHz": {"HSE06": [-1.7, -1.9, -79.5]}}, {"nucleus": "⁶⁷Zn of atom 59", "neighbours": "O at 1.93, 1.93, 1.94 and 2.05 Å; H at 1.69 Å; nearest metal Zn at 2.74 Å", "from_the_defect_Å": 1.69, "in_the_perfect_film": "O at 1.86, 1.89, 1.94 and 2.00 Å; nearest metal Zn at 2.78 Å", "moved_from_there_Å": 0.45, "spin_in_s,_p_and_d": {"r²SCAN": "-0.010 -0.006 0.104", "LAK": "-0.010 -0.008 0.112", "HSE06": "-0.011 -0.005 0.094"}, "isotropic_coupling_MHz": {"HSE06": -48.4}, "principal_values_MHz": {"HSE06": [-30.2, -45.9, -69.1]}}, {"nucleus": "⁶⁷Zn of atom 66", "neighbours": "O at 1.87, 1.93, 1.96 and 1.99 Å; nearest metal In at 3.05 Å", "from_the_defect_Å": 3.72, "in_the_perfect_film": "O at 1.88, 1.95, 1.97 and 2.00 Å; nearest metal In at 3.03 Å", "moved_from_there_Å": 0.03, "spin_in_s,_p_and_d": {"r²SCAN": "-0.002 0.000 0.012", "LAK": "-0.002 0.000 0.013", "HSE06": "-0.001 0.000 0.006"}, "isotropic_coupling_MHz": {"HSE06": -6.6}, "principal_values_MHz": {"HSE06": [-5.1, -6.8, -7.8]}}, {"nucleus": "¹¹⁵In of atom 25", "neighbours": "O at 2.09, 2.12, 2.19, 2.24 and 2.33 Å; H at 2.07 Å; nearest metal Zn at 3.05 Å", "from_the_defect_Å": 2.07, "in_the_perfect_film": "O at 2.06, 2.14, 2.19, 2.28, 2.30 and 2.42 Å; nearest metal Zn at 3.03 Å", "moved_from_there_Å": 0.3, "spin_in_s,_p_and_d": {"r²SCAN": "-0.004 0.002 0.008", "LAK": "-0.004 0.002 0.008", "HSE06": "-0.006 0.001 0.009"}, "isotropic_coupling_MHz": {"HSE06": -162}, "principal_values_MHz": {"HSE06": [-140, -172, -176]}}, {"nucleus": "¹¹⁵In of atom 19", "neighbours": "O at 2.05, 2.06, 2.07, 2.12 and 2.48 Å; nearest metal Ga at 3.09 Å", "from_the_defect_Å": 2.77, "in_the_perfect_film": "O at 2.05, 2.07, 2.08, 2.09, 2.53 and 2.55 Å; nearest metal Ga at 3.06 Å", "moved_from_there_Å": 0.14, "spin_in_s,_p_and_d": {"r²SCAN": "-0.001 -0.002 -0.001", "LAK": "-0.002 -0.002 -0.001", "HSE06": "-0.002 -0.002 -0.001"}, "isotropic_coupling_MHz": {"HSE06": -42.6}, "principal_values_MHz": {"HSE06": [-41.9, -42.3, -43.7]}}, {"nucleus": "¹¹⁵In of atom 3", "neighbours": "O at 2.07, 2.12, 2.12, 2.16 and 2.20 Å; nearest metal Zn at 3.04 Å", "from_the_defect_Å": 4.13, "in_the_perfect_film": "O at 2.11, 2.12, 2.13, 2.17, 2.31 and 2.44 Å; nearest metal Zn at 3.08 Å", "moved_from_there_Å": 0.26, "spin_in_s,_p_and_d": {"r²SCAN": "-0.002 -0.001 0.001", "LAK": "-0.002 -0.002 0.001", "HSE06": "-0.002 -0.001 0.001"}, "isotropic_coupling_MHz": {"HSE06": -55.5}, "principal_values_MHz": {"HSE06": [-54.5, -55.7, -56.4]}}], "ESR_pattern's_standard_deviation_mT": {"whole": {"r²SCAN": 18.5, "LAK": 17.4, "HSE06": 22.9}, "without_the_nucleus_that_adds_most": {"r²SCAN": 13.6, "LAK": 14.1, "HSE06": 15.6}}, "run_times": ["r²SCAN single point with spin, and hyperfine couplings, in VASP (172 atoms): 2,516 s on 16 vCPUs (AMD EPYC).", "LAK single point with spin, and hyperfine couplings, in VASP (172 atoms): 3,035 s on 16 vCPUs (AMD EPYC).", "HSE06 single point with spin, and hyperfine couplings, in VASP (172 atoms): 2,443 s on 32 vCPUs (Intel Xeon)."]}